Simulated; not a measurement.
{"film": "Ni2Al3", "face": "Ni₂Al₃(10-11)", "precursor": "Ni(tmeda)Cl2", "co_reactants": ["Al(N(CH3)2)3", "H2"], "abbreviations": {"tmeda": "tetramethylethylenediamine, C6H16N2"}, "about": "A calculated cycle of thermal atomic layer deposition (ALD), in growth on one face of the film itself, so it says nothing of nucleation on another material. Its values are calculated, and use a measurement only where they say so. The precursor and the process may never have been tried, and volatility wasn't calculated. * marks an adsorbed species, (g) a gas and (s) a solid. Formulas show which atoms are joined, and no multiple bonds.", "caveat": "In rev-vdW-DF2's tests of this slab with Cl, CO and an adatom, a finer k-mesh than the energies' moved an energy of adsorption by up to 0.01 eV (0.9%), a wider cell (where the site was the same) by 0.01 eV (0.9%), and more held layers by 0.04 eV (2.9%), where the percentages are of those energies' mean size.", "series": ["Thermal ALD on Ni₂Al₃(10-11) with Al(N(CH3)2)3 and then H2, in which the metal's precursor changes", "Thermal ALD on Ni₂Al₃(10-11) from Ni(tmeda)Cl2, in which the co-reactant changes", "Thermal ALD from Ni(tmeda)Cl2 and Al(N(CH3)2)3 and then H2, in which the film or its face changes"], "conditions": "Ni(tmeda)Cl2 at 10 Pa for 2 s, then Al(N(CH3)2)3 at 100 Pa for 10 s, then H2 at 100 Pa for 10 s, each followed by 5 s in vacuum. Single Al(N(CH3)2)3 units are in equilibrium with larger molecules, which are taken to land as such units with no barrier.", "method": {"slab": "The slab was cut from the crystal at rev-vdW-DF2's lattice (a = 4.023, c = 4.895 Å), and is 8.5 Å thick, with its lowest 56% of atoms held and Al outermost. In rev-vdW-DF2 it had the lowest surface energy of 27 endings of 9 low-index faces that aren't polar, each in its smallest cell, at chemical potentials midway between those of the film's equilibria with its two neighbouring solids.", "dft": "Plane-wave PAW DFT in our DFT code. Each adsorbed fragment and each step was calculated alone on a slab about 11 to 14 Å wide. Learned potentials proposed poses and paths, and rev-vdW-DF2 gave the structures and the adsorbates' harmonic vibrations. r²SCAN+rVV10, optB88-vdW and RPBE are single points on those. optB88-vdW is close kin to rev-vdW-DF2, so their agreement shows little. RPBE has no dispersion, and can leave a molecule unbound on those structures, which acts as a false barrier to its landing, so its kinetics means little for bulky precursors.", "network": "The steps were listed by rule: the loss of each ligand, the scissions of small fragments, chosen transfers of H and of ligands, and the ways to volatile products. A step outside that list may be faster. A metal complex or silane that any of our cycles doses is taken only in the pose in which it lands, even where a step makes it on the face. Some have a form that is lower by 0.2 to about 2 eV, so such a step can be far too slow. A larger ligand breaks down only by the one or two routes that a rough search with the learned potential PET-MAD found easiest, and takes H in one order. That choice matters: for one Ru precursor, adding other cycles' carbon fragments cut the growth 7 to 600 times, and the precursor's own deposition thousands of times. The co-reactant by itself runs on all this cycle's steps, which depend on the precursor's ligands, so its own deposit, and whether growth counts as self-limited, can differ greatly between cycles on one face.", "rates": "Harmonic transition-state theory, on the adsorbates' own modes less a saddle's lowest, with those under 50 cm⁻¹ raised to that, and ideal gases with their full entropy. There's no tunnelling, and equivalent paths count once. Diffusion and a molecule's landing in its adsorbed state are assumed to have no barrier. An atom joins or leaves a solid, with no barrier, as a bare adatom. On a flat face a lone one usually lies well above the solid, so the last ligand may leave more easily at a real step or island. A metal atom can also do so with one of the face's O, as at a kink, and in a further run with one halogen. Either can give etching, which may or may not be real. Where DFT's layers of a compound film's own elements, or of Al or Zn, gather into islands, atoms also pass straight between those and the solids, which can speed etching as well as growth, though a step's values are a lone adatom's. Other atoms first have to leave theirs.", "simulation": "Our own mean-field rate equations, with 15 sites a nm² and nothing fitted to measurements, ran from the clean face for up to 100 cycles. Residues can go on building up for thousands, so even a growth that isn't marked as still changing may later fall, or stop. By-products never return, one with a metal, Si or B but no C or H leaves no faster than its vapour pressure in that functional allows (where it isn't also a reactant, and the calculated solids and 100 Pa of O2 can make it up; RPBE's is often many powers of ten above the others', and can give false etching), and the face keeps its structure. In a cycle, residues stay on top and block the face, and a solid that their chemical potentials favour is only noted. The precursor was also run by itself, on the steps that all its cycles on this face share, and once more with its metal's carbides, nitrides, oxides and phosphides free to grow and one atomic layer of the film within reach. Any carbon of its own can also become graphite, with no barrier, in a third such run, and in no other. In those three its own O, and its N except on a nitride, are crowded as its other fragments are. No other solid has a surface of its own, so the model can miss the growth of an oxide that ends a real window. The cycles ended sooner only where they repeated exactly, or were very slow to integrate. Any others are marked as still changing if their deposit varied by over 5% plus 0.005 atoms a nm² in the last 30, unless they swing. A swing's mean can depend on the time steps. The metal and each calculated compound of the film's two elements can grow, with no barrier to nucleation or to mixing, though a bare metal atom reaches a compound only through its pure solid, and one atomic layer of the earlier film can react in each cycle, or in the whole of a reactant's run by itself. Many windows rest on that depth. Bare foreign adatoms that are under 1e-20 a site name no solid, unless the face also holds islands of them, or bare carbon chains.", "crowding": "A fragment's binding weakens as in DFT's layers of it, or of one with the same two or more atoms other than H, and steeply beyond the densest, which a small cell can make too sharp for a large ligand. Any other, and NH3, is raised by the layer's spreading pressure times its van der Waals footprint, and if it's volatile by at most its binding. Any attraction in DFT's layers is left out, unless single atoms gather into islands. A gas with a calculated vapour pressure counts as volatile above 1e-4 Pa, a sharp switch that can itself start or stop the growth. Only this cycle's own layers lend their curves, so another cycle on this face may crowd the same fragment differently. A molecule that may lie on top of the layer takes almost no room, so one that evaporates slowly can pile up past a layer. A metal complex's saddle is raised as its reactants are, and any other by the mean of its two sides. There are no hydrogen bonds between unlike species, so NH3 and H2O are hindered too much. In 5678 of our rev-vdW-DF2 calculations of a fragment or a saddle in a layer of another, made after this rule was chosen, the mean rise was 0.52 eV, and 0.80 eV by this rule, whose mean error was 0.50 eV (77% of the rises' mean size). 40% of those layers were of O, CO, Cl or F, and 75% on pure metals. A full layer can jam, since a step's products need their whole size in it, which can give a false lack of growth. Growth can be very sensitive to those sizes: making one residue 7% smaller cut one cycle's a hundredfold, and giving fragments that differ only in H their own sizes, in place of one, moved some onsets by over 200 K, in several functionals alike. The model also assumes that H crowds only H, that bare metal atoms crowd only each other, that a co-reactant's own O, N, halogen, Si, B, Al or Zn species crowd only each other (but for O beside a halide or oxide precursor), and that all the rest crowd each other. In DFT's layers those groups do crowd each other. The assumption stands in for a real layer's defects and for reactions on top of it, so the groups' amounts can add up to more than a real face holds. One further run has a single group. Where a layer was calculated in two cells, and its lone fragment binds more strongly in the wider one than in the narrower, that gain is left out, as is any smaller repulsion."}, "checks_against_measurements": ["This model missed our pass mark against published processes (70% of each outcome right, and temperatures within 50 K, better than guessing their median and 75% in order). So did an earlier version, whose cases guided its changes. It ran at its own doses, on flat faces, and is fitted to no case, but wasn't built blind to any. Growth counted, self-limited or not, at any temperature that the paper tried, unless one foreign solid stayed favoured. The figures are rev-vdW-DF2's. Its new cases are too few for a pass. Of 6 processes that grew the metal, it grew it in 3, but all of those are just old cases with one more dose. In 6 that grew an oxide or a nitride, it grew no metal, but nothing else either. For 7 precursors, its temperatures of decomposition were a mean 219 K from the published ones (42% of the absolute temperature; +162 K with its sign), or 120 K (23%; +40 K) if their carbon can become graphite, against 85 K for guessing their median. Many of the published ones are only upper bounds, and one is disputed. On the old cases, which are no test of the changes, it grew the metal in 19 of the 24 that did (RPBE in 4, and rev-vdW-DF2 in 2 if every adsorbate crowds every other), and wrongly in 3 of the 11 that didn't. It was off by 78 K (16%; +58 K) in 18 lowest reported temperatures of growth, against 47 K for guessing, and by 267 K (50%; +255 K) in 8 of decomposition, or 126 K (24%; +37 K) with graphite, against 86 K. Temperatures outside 50 to 650 °C count as those ends, and without graphite 9 of the 15 precursors didn't decompose below 650 °C. Most of the processes that grew the metal burn the ligands of Ru, Rh or Ir, and none confirms the model's growth from a chloride, or of a silicide or an aluminide.", "The model also missed our pass mark on published processes for Co, Cu, Ni, Pt, W and four nitrides, with no silicide or aluminide among them. They were listed beforehand, but the model was then changed after runs on closely related cycles, and a few weren't calculated. In rev-vdW-DF2 it grew the metal in 13 of 15 that did (7 if every adsorbate crowds every other, and 4 in RPBE), though two of those were only a Cu precursor's own decomposition. The count stayed at 13 until more of nitrogen's steps were added, which made it 14, but that came after these results had been seen, so the gain is no test. It grew the metal in just 2 of 12 more that had been set aside as poorer tests. It grew a conducting nitride in 2 of 10 that did, and only from 450 °C. Of 28 that gave an oxide, another nitride or nothing, it wrongly grew the conductor in 11 (4 with that crowding), and nothing in 14. With O₂ or O₃ as the only co-reactant, all 12 processes of Co, Cu, Ni and W really gave oxides, but it gave the metal in 7. It was off by a mean 122 K (23% of the absolute temperature; +89 K with its sign) in 11 lowest reported temperatures of growth, most of all on the nitrides, against 79 K for guessing their median. In 11 temperatures of decomposition, many only bounds and none on Cu or Ni, it was off by 264 K (51%; +264 K), or 135 K (26%; +84 K) with graphite, against 66 K. Those figures count as 650 °C the 2 that didn't grow below that, and the 7 that didn't decompose (1 with graphite).", "Against the tabulated enthalpies of 26 whole reactions of 12 precursors (halides, carbonyls and RuO₄), for each molecule of precursor, the mean absolute error was 1.57 eV (47% of the mean size) in rev-vdW-DF2, 1.59 (47%) in r²SCAN+rVV10, 1.94 (57%) in optB88-vdW and 1.76 (52%) in RPBE. Every one was too far uphill in every method, so the methods' spread doesn't show this error. VASP repeated three of them in all but RPBE, and was a further 0.05 to 0.36 eV uphill (2% to 13% of the error). In rev-vdW-DF2, 93 differences between them of over 0.3 eV (5.1 on average) were 15% off, and 95% had the right sign. So rev-vdW-DF2 missed our pass mark (0.5 eV and 15%). For 3 that burn two precursors' ligands, the mean absolute error was 5.53 eV (8.9% of the mean size) in rev-vdW-DF2, 4.46 (7.1%) in r²SCAN+rVV10, 5.67 (9.1%) in optB88-vdW and 4.88 (7.8%) in RPBE. So rev-vdW-DF2 missed our pass mark (the same).", "Against 15 barriers of small molecules on Ru, Rh, Ir and NiAl, derived from measurements (three are those of functionals that match molecular beams, one of them RPBE), the mean absolute error was 0.41 eV (46% of the mean size) in rev-vdW-DF2, 0.50 (55%) in r²SCAN+rVV10, 0.35 (39%) in optB88-vdW and 0.16 (18%) in RPBE. On average rev-vdW-DF2 put the 7 from the gas 0.56 eV (77%) too low, the 5 splittings on the surface 0.29 eV (31%) too low and the 3 recombinations 0.28 eV (22%) too high. In rev-vdW-DF2, 29 differences between them of over 0.2 eV (0.87 on average) were 58% off, and 86% had the right sign. So rev-vdW-DF2 missed our pass mark (0.2 eV and 25%, with differences under 50% off and 85% right in sign). RPBE met it. Trends between faces are barely tested. No measured case had a halogen, a precursor or a large ligand, or was on Mo or a silicide.", "Against 9 binding energies of H, O and small molecules on Ru, Rh and Ir, derived from measurements, the mean absolute error was 0.33 eV (29% of the mean size) in rev-vdW-DF2, 0.49 (43%) in r²SCAN+rVV10, 0.33 (29%) in optB88-vdW and 0.29 (25%) in RPBE. In rev-vdW-DF2, all of them were too strong. RPBE's error is mostly that of NH₃ and two alkanes, which it binds too weakly or not at all. In rev-vdW-DF2, 7 differences between them of over 0.2 eV (0.61 on average) were 25% off, and 100% had the right sign. So rev-vdW-DF2 missed our pass mark (0.2 eV and 25%, with differences under 50% off and 85% right in sign). Trends between faces are barely tested. No measured case had a halogen, a precursor or a large ligand, or was on Mo or a compound."], "this_network": {"fragments": 96, "steps": {"with a saddle": 141, "with no saddle on their lowest proposed path": 1, "with an estimated top": 4, "dropped, since a fragment of theirs falls apart by itself": 1}, "layers": 17}, "how_steps_are_given": "Each functional's list is the reaction energy and the barrier (electronic, in eV), and log10 of the rate constant per second at 200, 300 and 400 °C. All are for the bare face, and count from reactants that lie apart, so crowding changes them. A rate is the constant times each reactant's coverage, and a landing's is for one site at its dose's pressure. The bonds and the prefactor are rev-vdW-DF2's, and the prefactor goes with the electronic barrier at 300 °C. The lists of fastest steps rank only scissions, chosen transfers and desorption, and not additions or most other reverse steps, which may be faster.", "cycle": {"simulation": "rev-vdW-DF2's at 325 °C", "outcome": "self-limited growth, off the film's composition, with solid C favoured; a dose converts or removes nearly all of the main solid within reach, so the amounts may depend on that assumed depth", "its last cycle's balance for each Ni atom, to two figures, without traces but with side reactions, which an endless supply of gas can make huge": "Ni(tmeda)Cl2(g) + 1.1 [Al(N(CH3)2)3]2(g) + 0.045 Al(N(CH3)2)3(g) → 0.19 Ni5Al3(s) + 0.012 Ni3Al(s) + 1.2 Al(N(CH3)2)2Cl(g) + 0.077 AlH(N(CH3)2)2(g) + 0.11 Al(N(CH3)2)Cl2(g) + 0.2 AlCl3(g) + tmeda(g) + 3.9 CH3NCH2(g) + 1.9 H2(g)", "route": "One closed route along that cycle's net flows, for one unit of Ni5Al3. Others run beside it, so its net reaction needn't be the balance. On balance this route takes up no H2.", "net": {"reaction": "5 Ni(tmeda)Cl2(g) + 13/2 [Al(N(CH3)2)3]2(g) → Ni5Al3(s) + 10 Al(N(CH3)2)2Cl(g) + 5 tmeda(g) + 19 CH3NCH2(g) + 19/2 H2(g)", "electronic energy, and free energy at 200, 300 and 400 °C with each gas at 1 bar, in eV": {"rev-vdW-DF2": [27.22, -3.12, -8.55, -13.98], "r²SCAN+rVV10": [34.7, 4.37, -1.06, -6.49], "optB88-vdW": [29.2, -1.13, -6.56, -11.99], "RPBE": [13.85, -16.49, -21.92, -27.35]}, "agreement": "The functionals agree on the sign at 300 °C, where they differ by up to 20.86 eV, or 219% of its mean size.", "by_other_methods": {"about": "Enthalpy at 298 K, partly from measurement. The gases and the solid's free atoms are in each method, in Gaussians, with rev-vdW-DF2's vibrations. The atoms condense by their elements' measured enthalpies of sublimation (CRC Handbook, 2000), and a compound forms from its elements in rev-vdW-DF2. It has no spin–orbit coupling, whose lowering of a heavy atom would put deposition further downhill. No rate or simulation uses it. Against the tabulated enthalpies of 12 reductions of gaseous halides and oxides by H₂, the mean absolute error was 0.46 eV (20% of the mean size) in ωB97M-V, 0.55 (23%) in ωB97M(2) and 0.35 (15%) in CCSD(T). So ωB97M-V missed our pass mark (0.5 eV and 15%). On the 26 reactions by which the slabs' methods were checked, the mean absolute error was 0.72 eV (21% of the mean size) in ωB97M-V, 0.85 (25%) in ωB97M(2) and 0.32 (9.4%) in CCSD(T). On the 3 that burn ligands, the mean absolute error was 1.68 eV (2.7% of the mean size) in ωB97M-V, 1.68 (2.7%) in ωB97M(2) and 0.32 (2.1%) in CCSD(T) (on the 1 that gave a value). No scored case had Rh or Ir. The double hybrid ωB97M(2) can break down on Ni and Co complexes: it gives 4.0 eV for Ni(CO)4 → Ni + 4 CO, over twice CCSD(T)'s 1.9. No scored case had Co.", "enthalpy_at_25_°C_eV": {"ωB97M-V": 30.17, "ωB97M(2)": 30.95}}}, "doses": [{"dose": "Ni(tmeda)Cl2", "sum": "5 Ni(tmeda)Cl2(g) → 5 NiCl2* + 5 tmeda(g)", "steps": [{"step": "Ni(tmeda)Cl2(g) → Ni(tmeda)Cl2*", "times": "5", "rev-vdW-DF2": [-4.91, 0.0, 3.7, 3.7, 3.6], "r²SCAN+rVV10": [-4.47, 0.0, 3.7, 3.7, 3.6], "optB88-vdW": [-5.03, 0.0, 3.7, 3.7, 3.6], "RPBE": [-3.09, 0.0, 3.7, 3.7, 3.6]}, {"step": "Ni(tmeda)Cl2* → NiCl2* + tmeda*", "times": "5", "note": "Its lowest proposed path only rose, with no saddle, so the barrier is a lower bound for that path.", "rev-vdW-DF2": [-0.17, 0.37, 9.1, 9.8, 10.2], "r²SCAN+rVV10": [-0.17, 0.41, 8.7, 9.4, 10.0], "optB88-vdW": [-0.13, 0.36, 9.2, 9.8, 10.3], "RPBE": [-0.37, 0.24, 10.5, 10.9, 11.2], "log10_prefactor": 13.0}, {"step": "tmeda* → tmeda(g)", "times": "5", "rev-vdW-DF2": [1.65, 1.65, 2.7, 5.6, 7.5], "r²SCAN+rVV10": [1.76, 1.76, 1.6, 4.6, 6.7], "optB88-vdW": [1.72, 1.72, 2.0, 5.0, 7.1], "RPBE": [0.18, 0.18, 13.0, 13.1, 13.1], "log10_prefactor": 20.1}]}, {"dose": "Al(N(CH3)2)3", "sum": "13/2 [Al(N(CH3)2)3]2(g) + 5 NiCl2* → Ni5Al3(s) + 10 Al(N(CH3)2)2Cl(g) + 19 CH3NCH2(g) + 19/2 H2(g)", "steps": [{"step": "[Al(N(CH3)2)3]2(g) → 2 Al(N(CH3)2)3*", "times": "13/2", "rev-vdW-DF2": [-4.42, 0.0, 4.7, 4.6, 4.3], "r²SCAN+rVV10": [-4.55, 0.0, 4.7, 4.6, 4.5], "optB88-vdW": [-4.51, 0.0, 4.7, 4.6, 4.5], "RPBE": [-2.29, 0.0, -0.3, -1.7, -2.7]}, {"step": "Al(N(CH3)2)3* → Al(N(CH3)2)2* + N(CH3)2*", "times": "3", "rev-vdW-DF2": [-0.27, 0.89, 4.2, 5.8, 6.9], "r²SCAN+rVV10": [-0.32, 0.87, 4.5, 6.0, 7.1], "optB88-vdW": [-0.15, 0.94, 3.7, 5.4, 6.5], "RPBE": [-0.21, 0.92, 3.9, 5.5, 6.7], "bonds_at_the_saddle": "Al–N 2.92 Å", "log10_prefactor": 13.6}, {"step": "Al(N(CH3)2)2* → Al(N(CH3)2)* + N(CH3)2*", "times": "3", "rev-vdW-DF2": [-0.12, 0.71, 6.9, 8.1, 9.0], "r²SCAN+rVV10": [-0.09, 0.87, 5.2, 6.7, 7.8], "optB88-vdW": [-0.11, 0.68, 7.1, 8.3, 9.2], "RPBE": [-0.24, 0.73, 6.7, 8.0, 8.8], "bonds_at_the_saddle": "Al–N 2.97 Å", "log10_prefactor": 14.3}, {"step": "Al(N(CH3)2)* → Al* + N(CH3)2*", "times": "3", "rev-vdW-DF2": [-0.52, 0.74, 6.0, 7.3, 8.2], "r²SCAN+rVV10": [-0.48, 0.92, 4.0, 5.7, 6.9], "optB88-vdW": [-0.52, 0.71, 6.3, 7.5, 8.4], "RPBE": [-0.66, 0.69, 6.5, 7.7, 8.6], "bonds_at_the_saddle": "Al–N 2.94 Å", "log10_prefactor": 13.8}, {"step": "NiCl2* → NiCl* + Cl*", "times": "5", "rev-vdW-DF2": [-0.26, 0.12, 11.2, 11.5, 11.6], "r²SCAN+rVV10": [-0.16, 0.2, 10.4, 10.8, 11.0], "optB88-vdW": [-0.26, 0.1, 11.4, 11.6, 11.7], "RPBE": [-0.29, 0.12, 11.3, 11.5, 11.6], "bonds_at_the_saddle": "Ni–Cl 2.96 Å", "log10_prefactor": 12.5}, {"step": "NiCl* → Ni* + Cl*", "times": "5", "rev-vdW-DF2": [0.13, 0.33, 9.1, 9.7, 10.1], "r²SCAN+rVV10": [0.29, 0.45, 7.8, 8.6, 9.2], "optB88-vdW": [0.11, 0.31, 9.3, 9.8, 10.3], "RPBE": [0.12, 0.35, 8.9, 9.5, 10.0], "bonds_at_the_saddle": "Ni–Cl 3.02 Å", "log10_prefactor": 12.6}, {"step": "Al(N(CH3)2)3* + Cl* → Al(N(CH3)2)3Cl*", "times": "10", "rev-vdW-DF2": [0.36, 1.22, -1.4, 0.9, 2.5], "r²SCAN+rVV10": [0.28, 1.18, -1.0, 1.2, 2.8], "optB88-vdW": [0.38, 1.25, -1.7, 0.7, 2.3], "RPBE": [0.86, 1.43, -3.6, -1.0, 0.9], "bonds_at_the_saddle": "Al–Cl 2.49 Å", "log10_prefactor": 11.6}, {"step": "Al(N(CH3)2)3Cl* → Al(N(CH3)2)2Cl* + N(CH3)2*", "times": "10", "rev-vdW-DF2": [-0.97, 0.57, 7.9, 8.9, 9.6], "r²SCAN+rVV10": [-0.93, 0.61, 7.5, 8.5, 9.3], "optB88-vdW": [-0.96, 0.61, 7.5, 8.5, 9.3], "RPBE": [-1.36, 0.53, 8.4, 9.3, 9.9], "bonds_at_the_saddle": "Al–N 2.97 Å", "log10_prefactor": 13.9}, {"step": "Al(N(CH3)2)2Cl* → Al(N(CH3)2)2Cl(g)", "times": "10", "rev-vdW-DF2": [3.38, 3.38, -15.1, -9.0, -4.8], "r²SCAN+rVV10": [3.58, 3.58, -17.2, -10.7, -6.2], "optB88-vdW": [3.48, 3.48, -16.2, -9.9, -5.5], "RPBE": [1.9, 1.9, 0.6, 4.0, 6.3], "log10_prefactor": 20.7}, {"step": "N(CH3)2* → CH3NCH2* + H*", "times": "19", "rev-vdW-DF2": [-0.18, 1.07, 3.3, 5.1, 6.4], "r²SCAN+rVV10": [-0.17, 1.13, 2.7, 4.6, 6.0], "optB88-vdW": [-0.26, 1.03, 3.8, 5.5, 6.7], "RPBE": [-0.09, 1.1, 3.1, 4.9, 6.2], "bonds_at_the_saddle": "C–H 2.08 Å", "log10_prefactor": 14.5}, {"step": "CH3NCH2* → CH3NCH2(g)", "times": "19", "rev-vdW-DF2": [2.53, 2.53, -8.2, -3.7, -0.5], "r²SCAN+rVV10": [2.68, 2.68, -9.8, -5.0, -1.6], "optB88-vdW": [2.59, 2.59, -9.0, -4.3, -1.0], "RPBE": [1.76, 1.76, -0.1, 3.0, 5.2], "log10_prefactor": 18.5}, {"step": "2 H* → H2*", "times": "19/2", "rev-vdW-DF2": [0.8, 1.05, 2.4, 4.2, 5.6], "r²SCAN+rVV10": [0.92, 1.19, 0.9, 3.0, 4.5], "optB88-vdW": [0.87, 1.13, 1.5, 3.5, 5.0], "RPBE": [0.73, 1.05, 2.3, 4.2, 5.6], "bonds_at_the_saddle": "H–H 0.92 Å", "log10_prefactor": 13.4}, {"step": "H2* → H2(g)", "times": "19/2", "rev-vdW-DF2": [0.05, 0.05, 11.5, 11.4, 11.3], "r²SCAN+rVV10": [0.05, 0.05, 11.5, 11.4, 11.3], "optB88-vdW": [0.06, 0.06, 11.3, 11.3, 11.2], "RPBE": [-0.01, 0.0, 12.1, 11.9, 11.8], "log10_prefactor": 11.8}, {"step": "Ni* → Ni(s)", "times": "5", "reaction_energy_eV": {"rev-vdW-DF2": 0.06, "r²SCAN+rVV10": -0.2, "optB88-vdW": 0.13, "RPBE": 0.2}}, {"step": "Ni(s) + Al* → NiAl(s)", "times": "3", "reaction_energy_eV": {"rev-vdW-DF2": -1.23, "r²SCAN+rVV10": -1.34, "optB88-vdW": -1.15, "RPBE": -1.17}}, {"step": "5/2 NiAl(s) → 1/2 Ni5Al3(s) + Al*", "times": "6/5", "reaction_energy_eV": {"rev-vdW-DF2": 0.93, "r²SCAN+rVV10": 1.14, "optB88-vdW": 0.83, "RPBE": 0.9}}, {"step": "5/3 Ni(s) + Al* → 1/3 Ni5Al3(s)", "times": "6/5", "reaction_energy_eV": {"rev-vdW-DF2": -1.44, "r²SCAN+rVV10": -1.47, "optB88-vdW": -1.36, "RPBE": -1.35}}]}]}, "competing_reactions": {"fastest_steps_of_each_reactant_and_ligand": {"Ni(tmeda)Cl2*": [{"step": "Ni(tmeda)Cl2* → Ni(tmeda)Cl* + Cl*", "rev-vdW-DF2": [-0.62, 0.01, 12.2, 12.2, 12.3], "r²SCAN+rVV10": [-0.63, 0.04, 11.9, 12.0, 12.1], "optB88-vdW": [-0.6, 0.01, 12.2, 12.3, 12.3], "RPBE": [-0.83, 0.0, 12.4, 12.4, 12.4], "bonds_at_the_saddle": "Ni–Cl 2.79 Å", "log10_prefactor": 12.3}, {"step": "Ni(tmeda)Cl2* → NiCl2* + tmeda*", "values": "as above"}, {"step": "Ni(tmeda)Cl2* + Al(N(CH3)2)2* → Ni(tmeda)Cl* + Al(N(CH3)2)2Cl*", "rev-vdW-DF2": [-0.95, 0.5, 8.8, 9.7, 10.4], "r²SCAN+rVV10": [-0.96, 0.66, 7.1, 8.4, 9.2], "optB88-vdW": [-1.03, 0.43, 9.6, 10.4, 11.0], "RPBE": [-1.13, 0.23, 11.7, 12.1, 12.4], "bonds_at_the_saddle": "Ni–Cl 3.13 Å, Cl–Al 3.88 Å", "log10_prefactor": 14.2}, {"step": "Ni(tmeda)Cl2* → Ni(tmeda)Cl2(g)", "rev-vdW-DF2": [4.91, 4.91, -34.3, -25.3, -19.0], "r²SCAN+rVV10": [4.47, 4.47, -29.5, -21.4, -15.6], "optB88-vdW": [5.03, 5.03, -35.5, -26.3, -19.9], "RPBE": [3.09, 3.09, -14.9, -9.3, -5.4], "log10_prefactor": 17.9}], "Al(N(CH3)2)3*": [{"step": "Al(N(CH3)2)3* → Al(N(CH3)2)2* + N(CH3)2*", "values": "as above"}, {"step": "Ni(tmeda)Cl2* + Al(N(CH3)2)3* → Al(N(CH3)2)3Cl* + Ni(tmeda)Cl*", "rev-vdW-DF2": [-0.25, 1.9, -6.5, -3.0, -0.6], "r²SCAN+rVV10": [-0.35, 2.07, -8.3, -4.5, -1.8], "optB88-vdW": [-0.22, 1.88, -6.3, -2.8, -0.4], "RPBE": [0.03, 1.88, -6.3, -2.8, -0.4], "bonds_at_the_saddle": "Ni–Cl 3.30 Å, Al–Cl 2.44 Å", "log10_prefactor": 13.7}, {"step": "Al(N(CH3)2)3* → Al(N(CH3)2)3(g)", "rev-vdW-DF2": [3.16, 3.16, -13.7, -8.0, -4.0], "r²SCAN+rVV10": [3.33, 3.33, -15.5, -9.5, -5.3], "optB88-vdW": [3.27, 3.27, -14.9, -9.0, -4.9], "RPBE": [1.57, 1.57, 3.2, 5.9, 7.9], "log10_prefactor": 19.8}], "H2*": [{"step": "H2* → H2(g)", "values": "as above"}, {"step": "H2* → 2 H*", "rev-vdW-DF2": [-0.8, 0.24, 8.2, 8.4, 8.6], "r²SCAN+rVV10": [-0.92, 0.27, 7.9, 8.2, 8.4], "optB88-vdW": [-0.87, 0.26, 8.0, 8.3, 8.5], "RPBE": [-0.73, 0.32, 7.3, 7.7, 8.0], "bonds_at_the_saddle": "H–H 0.92 Å", "log10_prefactor": 10.6}, {"step": "H2* + Cl* → HCl* + H*", "rev-vdW-DF2": [1.42, 1.42, -4.8, -2.3, -0.6], "r²SCAN+rVV10": [1.46, 1.46, -5.1, -2.6, -0.8], "optB88-vdW": [1.46, 1.46, -5.2, -2.7, -1.0], "RPBE": [1.41, 1.42, -5.1, -2.6, -0.9], "bonds_at_the_saddle": "H–H 1.30 Å, H–Cl 1.41 Å", "log10_prefactor": 10.2}], "tmeda*": [{"step": "tmeda* → CH3N(CH3)CH2CH2* + N(CH3)2*", "rev-vdW-DF2": [-1.93, 1.12, 3.8, 5.6, 6.9], "r²SCAN+rVV10": [-2.07, 1.07, 4.3, 6.0, 7.3], "optB88-vdW": [-2.02, 1.04, 4.6, 6.3, 7.5], "RPBE": [-2.12, 1.1, 4.0, 5.7, 7.0], "bonds_at_the_saddle": "C–N 2.28 Å", "log10_prefactor": 15.4}, {"step": "tmeda* → tmeda(g)", "values": "as above"}, {"step": "tmeda* → CH3N(CH2)CH2CH2N(CH3)CH3* + H*", "rev-vdW-DF2": [-0.51, 1.29, 1.3, 3.3, 4.8], "r²SCAN+rVV10": [-0.56, 1.37, 0.4, 2.6, 4.1], "optB88-vdW": [-0.59, 1.31, 0.9, 3.0, 4.5], "RPBE": [-0.44, 1.4, 0.1, 2.3, 3.9], "bonds_at_the_saddle": "C–H 1.52 Å", "log10_prefactor": 14.6}], "N(CH3)2*": [{"step": "N(CH3)2* → CH3NCH2* + H*", "values": "as above"}]}, "the_precursor_alone": {"about": "One dose and purge of the precursor on the clean face at 400 °C, in rev-vdW-DF2's simulation.", "gases_given_off_less_taken_up_per_nm2": {"Ni(tmeda)Cl2(g)": -15, "tmeda(g)": 15, "AlCl3(g)": 5.8, "H2(g)": 0.097, "CH3NCH2(g)": 0.094, "C2H4(g)": 0.036, "CH3N(CH3)CHCH2(g)": 0.018}, "left_on_each_nm2": {"Ni*": 12, "NiCl2*": 3.5, "AlCl3*": 1.7, "Cl*": 0.065}, "one_of_its_routes": "Ni(tmeda)Cl2(g) → NiCl2* + tmeda(g)", "steps": [{"step": "Ni(tmeda)Cl2(g) → Ni(tmeda)Cl2*", "values": "as above"}, {"step": "Ni(tmeda)Cl2* → NiCl2* + tmeda*", "values": "as above"}, {"step": "tmeda* → tmeda(g)", "values": "as above"}]}, "by_thermodynamics": {"about": "Each reactant's most favourable overall reaction by itself or with the film, whatever its rate, among the calculated solids and this network's gases, by rev-vdW-DF2's free energy at 300 °C.", "Ni(tmeda)Cl2": {"reaction": "11/3 Ni2Al3(s) + Ni(tmeda)Cl2(g) → 2/3 AlCl3(s) + 25/3 NiAl(s) + 2 AlN(s) + 2 C(s) + 4 CH4(g)", "electronic energy, and free energy at 200, 300 and 400 °C with each gas at 1 bar, in eV": {"rev-vdW-DF2": [-10.01, -12.4, -12.81, -13.21], "r²SCAN+rVV10": [-10.1, -12.49, -12.9, -13.3], "optB88-vdW": [-10.26, -12.66, -13.06, -13.47], "RPBE": [-9.16, -11.55, -11.96, -12.36]}, "agreement": "The functionals agree on the sign at 300 °C, where they differ by up to 1.10 eV, or 9% of its mean size."}, "Al(N(CH3)2)3": {"reaction": "4 Ni2Al3(s) + [Al(N(CH3)2)3]2(g) → 8 NiAl(s) + 6 AlN(s) + 3 C(s) + 9 CH4(g)", "electronic energy, and free energy at 200, 300 and 400 °C with each gas at 1 bar, in eV": {"rev-vdW-DF2": [-16.7, -22.25, -23.23, -24.19], "r²SCAN+rVV10": [-18.12, -23.66, -24.64, -25.6], "optB88-vdW": [-17.19, -22.74, -23.72, -24.68], "RPBE": [-16.14, -21.69, -22.67, -23.63]}, "agreement": "The functionals agree on the sign at 300 °C, where they differ by up to 1.97 eV, or 8% of its mean size."}, "H2": "none"}, "decomposition_in_the_gas": {"method": "Single points in Gaussian bases in our DFT code, on PBE0-D3(BJ) structures, for the single steps that a search with the learned potential OrbMol-v2 found likeliest. Saddles have transition-state theory's rates, and bonds that break without one a ceiling, from rejoining at every collision. The rates are for 10 Pa of the vapour in 100 Pa of N2, and are forward ones alone, so less is lost where the products rejoin. Surfaces, chains and routes of several steps aren't counted, and can be far faster. Against 5 measured rates of silanes' and aluminium alkyls' eliminations at high pressure, the rates were off by a mean factor of 18.1 in ωB97M-V, 19.8 in PBE0-D3(BJ) and 86.0 in r²SCAN-D4. As free-energy barriers, in ωB97M-V, 8 differences between them of over 0.2 eV (0.68 on average) were 29% off, and 100% had the right sign. So ωB97M-V missed our pass mark (tenfold, with differences under 50% off and 85% right in sign). No transition metal's rate was checked, nor the slowing at low pressure. These rates aren't in the simulation.", "Ni(tmeda)Cl2": {"fastest_at_400_°C": "Ni(tmeda)Cl2 → NiCl2 + tmeda", "doubts": ["Some of these results are doubtful; see the notes after them."], "log10 of a ceiling on the calculated channels' forward rate per second at 200, 300 and 400 °C": {"ωB97M-V": [-6.5, -2.2, 0.9], "PBE0-D3(BJ)": [-5.7, -1.5, 1.4], "r²SCAN-D4": [-5.7, -1.4, 1.5], "ωB97M(2)": [-7.6, -3.0, 0.1], "CCSD(T)": [-9.4, -4.5, -1.1]}, "notes_on_the_results": {"doubts": ["ωB97M-V's energy of Ni(tmeda)Cl2 → NiCl2 + tmeda is 26 kJ/mol below CCSD(T)'s 269 (both electronic), so the main value is unsure."]}}, "Al(N(CH3)2)3": {"fastest_at_400_°C": "Al(N(CH3)2)3 → AlH(N(CH3)2)2 + CH3NCH2", "doubts": ["These are the rates of the route through single Al(N(CH3)2)3 alone, and neither the vapour's rate nor a ceiling on it: at 300 °C it's mostly oligomers, which may decompose far faster by themselves.", "Some of these results are doubtful; see the notes after them."], "log10 of the calculated channels' forward rate per second at 200, 300 and 400 °C": {"ωB97M-V": [-10.5, -5.0, -1.2], "PBE0-D3(BJ)": [-9.6, -4.3, -0.5], "r²SCAN-D4": [-8.3, -3.2, 0.4], "ωB97M(2)": [-10.5, -5.0, -1.2], "CCSD(T)": [-10.8, -5.3, -1.4]}, "notes_on_the_results": {"doubts": ["The splitting of Al2(N(CH3)2)6 isn't counted as decomposition. In ωB97M-V, under 0.1% of the formula units in 10 Pa are single Al(N(CH3)2)3 at 100 °C, and 16.8% at 400 °C. The total lacks their reactions with each other, and the oligomers' own channels."]}}, "H2": {"fastest_at_400_°C": "H2 → 2 H", "log10 of a ceiling on the calculated channels' forward rate per second at 200, 300 and 400 °C": {"ωB97M-V": [-39.8, -31.6, -25.8], "PBE0-D3(BJ)": [-38.0, -30.1, -24.5], "r²SCAN-D4": [-39.4, -31.3, -25.6], "ωB97M(2)": [-39.8, -31.6, -25.8], "CCSD(T)": [-40.2, -31.9, -26.1]}}}}, "simulated_growth": {"about": "Simulated every 25 °C. Growth is the metal's atoms a nm² in the last cycle, and counts from 0.15. It's unlimited, as in chemical vapour deposition, if it's over 30 or if a dose of the precursor by itself still deposits over a quarter as much after 200 to 1,900 s of it, on the shared steps, which lack any traps or routes that this cycle's add. That deposit may then still be changing, by tenfold or more. What one reactant deposits otherwise is named at about that share, and etching is a net loss of the metal. Such rates assume an endless supply of gas. Self-limited growth needn't be saturated, since the cycle may clear the residues that stop a reactant by itself. A window is where growth is self-limited, the metal's share of the deposit is within 9 at.% of the film's, the precursor doesn't go on depositing with its residues, and no foreign solid is named. One is named only if it's favoured at the end of every dose (in unlimited growth, of the precursor's), among the elements and the incomplete set of compounds, nearly all binary, that were calculated. The face also has to hold over one atom a nm² of each of its foreign elements, even if only in whole ligands, so a solid may be favoured within a window too. Of several, the one that gains most for each of its atoms is named, though another may be more stable. Where the cycles swing, and no solid passes that test in all of them, one that passes it in over half of them is named. Wherever growth passed those tests as self-limited, up to five cycles were also run with the precursor's dose 100 times as long, and likewise with that of any co-reactant with Al or Zn. The precursor's part of a deposit is its metal, and that co-reactant's is all the rest. Unless that part was then under 4.5 atoms a nm², or under 7.5 times the usual growth, whole runs followed with the dose 10 and 100 times as long, and one that swings gives its mean. A rise from one length to the next is steep if each usual dose's length adds over 0.15 atoms a nm², and over a quarter of the usual growth. Growth doesn't count as self-limited where that part passes 45 atoms a nm² (80 for the precursor on a metal, with a co-reactant of Si or B, or with one of Al or Zn where the precursor alone deposits under 0.15) with or after a steep rise, even if it then levels off. Where the hundredfold dose gave under 45, but over 13.5 and over 22.5 times the usual growth, a dose 1,000 times as long was run too, which counts only if its own rise is steep. All those runs start from the clean face, which a longer dose can poison sooner, so a rise can be missed. The amounts are given up to 400 °C, and not for the further runs. All four functionals put every checked deposition from a halide, a carbonyl or RuO4 too far uphill, by about half of its enthalpy's mean size, so a lack of growth, or etching, may be false even where they agree.", "doubt": "As the precursor lands, a ligand already lets go of much of its hold on the metal, so its binding includes that, and its first barriers aren't those of the whole molecule. Whether a search finds such a form is partly chance, and can make similar precursors' binding differ by over 2 eV. The precursor's carbon has no sink in the model's main runs, so any that stays shuts the face, and limits the growth by assumption. A lack of deposition by the precursor alone, or a window's upper end, is therefore no sign that it's stable. In the other limit, if its carbon can also become graphite with no barrier, which may be too easy, the precursor alone still stops up to 650 °C in rev-vdW-DF2. Other residues, or fragments that don't reach bare C, can still shut the face, so that is no sign of stability either. Each functional takes free Ni(tmeda)Cl2 at its own lowest spin, with 0 unpaired electrons in rev-vdW-DF2, but 2 in r²SCAN+rVV10 and 2 in RPBE. On the face they all began from rev-vdW-DF2's spin, so one that favours another may bind it too weakly, by up to several tenths of an eV. Growth counts as self-limited at 550 to 650 °C in rev-vdW-DF2; 625 to 650 °C in r²SCAN+rVV10, though it's unlimited at a lower temperature. Only thresholds tell the two apart, so it may still rise in step with the dose. Growth counts as self-limited at 475 and 525 to 550 °C in optB88-vdW, but may not be saturated, since at up to 100 K less the deposit rises steeply with a longer dose. At 400 °C in RPBE the cycles don't settle, but swing, and their mean is given. Such swings need the model's uniform layer, and may not be real. In rev-vdW-DF2 at 325 to 400 °C a dose converts or removes nearly all of the main solid in the one layer within reach, so with a deeper reach it might go on.", "rev-vdW-DF2": {"outcomes": {"50 °C": "no growth of Ni2Al3, with solid C favoured", "75 °C": "no growth of Ni2Al3, with solid AlN favoured", "100 to 200 °C": "no growth of Ni2Al3, with solid C favoured", "225 to 300 °C": "self-limited growth, off the film's composition, with solid C favoured", "325 to 350 °C": "self-limited growth, off the film's composition, with solid C favoured; a dose converts or removes nearly all of the main solid within reach, so the amounts may depend on that assumed depth", "375 to 425 °C": "self-limited growth, with solid C favoured; a dose converts or removes nearly all of the main solid within reach, so the amounts may depend on that assumed depth", "450 °C": "growth, with solid C favoured; a dose converts or removes nearly all of the main solid within reach, so the amounts may depend on that assumed depth; the co-reactant by itself, from the clean face, goes on depositing its own metal", "475 °C": "the cycles deposit an excess of the co-reactant's metal, off the film's composition, with solid C favoured; a dose converts or removes nearly all of the main solid within reach, so the amounts may depend on that assumed depth; the co-reactant by itself, from the clean face, goes on depositing its own metal", "500 °C": "unlimited growth, off the film's composition, with solid C favoured; a dose converts or removes nearly all of the main solid within reach, so the amounts may depend on that assumed depth; the co-reactant by itself, from the clean face, goes on depositing its own metal", "525 °C": "unlimited growth, off the film's composition, with solid C favoured; a dose converts or removes nearly all of the main solid within reach, so the amounts may depend on that assumed depth", "550 °C": "self-limited growth, off the film's composition, with solid C favoured", "575 to 650 °C": "self-limited growth, off the film's composition"}, "°C": [100, 150, 200, 250, 300, 350, 400], "Ni in a cycle": [0.035, 0, 0.075, 1.4, 3.0, 9.3, 15], "Al in a cycle": [0.019, 0, 0, 0.033, 1.1, 8.6, 22], "Ni from the precursor alone, with no sink for its carbon": [0, 0, -0.012, 0, 0, 0.0052, 0], "Ni from the precursor alone, if its residues can form solids, and its carbon graphite, with no barrier": [0, 0, -0.012, 0, 0, 0.0056, 0], "atoms from Al(N(CH3)2)3 alone, in one dose after a long exposure of the clean face": [0, 0, 0, 0, 0, 0.02, 0.4], "still_changing_in_the_last_cycle": "75, 125, 175 to 200, 250 to 275, 400 and 625 °C", "earlier_cycles_that_did_grow_where_the_last_doesn't,_if_ten_or_more": {"100 °C": 10, "125 °C": 28, "175 °C": 48, "200 °C": 88}, "where_the_layer_swings_from_cycle_to_cycle_so_that_the_last_ones'_mean_is_given": "550 and 650 °C", "C left in broken ligands by its first dose": [0.019, 0.092, 0.018, 0.035, 0.031, 0.019, 0.02], "at_200_°C_where_the_cycles_give_no_growth": {"left_on_each_nm2": {"Ni*": 12, "CH2*": 8.2, "Al(N(CH3)2)3*": 1.4, "N*": 0.92}, "most_limiting_step": "None was confirmed. Making Ni(tmeda)Cl2* → NiCl2* + tmeda* ten times faster both ways raises the growth a few cycles later from 0.025 to 0.59, the most of 10 tried that pile up no residue, but that gain fades. Over the last 20 of 200 more cycles the mean growth is 0.0031 with that haste, and 0.0029 without. No other step was followed so long."}}, "r²SCAN+rVV10": {"outcomes": {"50 to 125 °C": "no growth of Ni2Al3, with solid AlN favoured", "150 to 300 °C": "no growth of Ni2Al3, with solid C favoured", "325 to 375 °C": "self-limited growth, off the film's composition, with solid C favoured", "400 °C": "self-limited growth, off the film's composition, with solid C favoured; a dose converts or removes nearly all of the main solid within reach, so the amounts may depend on that assumed depth", "425 °C": "self-limited growth, with solid C favoured", "450 °C": "self-limited growth, with solid C favoured; a dose converts or removes nearly all of the main solid within reach, so the amounts may depend on that assumed depth", "475 °C": "growth, with solid C favoured; the co-reactant by itself, from the clean face, goes on depositing its own metal", "500 °C": "growth, with solid Al4C3 favoured; a dose converts or removes nearly all of the main solid within reach, so the amounts may depend on that assumed depth; the co-reactant by itself, from the clean face, goes on depositing its own metal", "525 °C": "growth, with solid C favoured; a dose converts or removes nearly all of the main solid within reach, so the amounts may depend on that assumed depth; the co-reactant by itself, from the clean face, goes on depositing its own metal", "550 °C": "the cycles deposit an excess of the co-reactant's metal, off the film's composition, with solid C favoured; a dose converts or removes nearly all of the main solid within reach, so the amounts may depend on that assumed depth; the co-reactant by itself, from the clean face, goes on depositing its own metal", "575 °C": "unlimited growth, off the film's composition, with solid C favoured; a dose converts or removes nearly all of the main solid within reach, so the amounts may depend on that assumed depth; the co-reactant by itself, from the clean face, goes on depositing its own metal", "600 °C": "unlimited growth, off the film's composition, with solid C favoured; a dose converts or removes nearly all of the main solid within reach, so the amounts may depend on that assumed depth", "625 to 650 °C": "self-limited growth, off the film's composition"}, "°C": [100, 150, 200, 250, 300, 350, 400], "Ni in a cycle": [0.0063, 0.048, 0, 0, 0.068, 0.3, 5.0], "Al in a cycle": [0, 0.0069, 0, 0, 0.012, 0.3, 4.2], "Ni from the precursor alone, with no sink for its carbon": [0, 0.019, 0.018, -0.016, -0.013, 0.025, 0], "Ni from the precursor alone, if its residues can form solids, and its carbon graphite, with no barrier": [0, 0.019, 0.018, -0.016, -0.013, 0.025, 0], "still_changing_in_the_last_cycle": "150, 300 to 325 and 625 °C", "earlier_cycles_that_did_grow_where_the_last_doesn't,_if_ten_or_more": {"150 °C": 25}, "where_the_layer_swings_from_cycle_to_cycle_so_that_the_last_ones'_mean_is_given": "650 °C", "C left in broken ligands by its first dose": [0, 0.0073, 0.1, 0.39, 0.5, 0.5, 0.48], "at_300_°C_where_the_cycles_give_no_growth": {"left_on_each_nm2": {"Ni*": 6.5, "CH*": 5.2, "N*": 2.5, "Al(N(CH3)2)3*": 0.61}, "most_limiting_step": "CH2* + H* → CH3*, in the dose and purge of H2. Its barrier on the bare face is 1.55 eV. Made ten times faster both ways, it raises the growth a few cycles later from 0.076 to 0.18, the most of 21 tried that pile up no residue. Over the last 20 of 200 more cycles the mean growth is 0.21 with that haste, and 0.11 without."}}, "optB88-vdW": {"outcomes": {"50 °C": "no growth of Ni2Al3, with solid AlN favoured", "75 °C": "no growth of Ni2Al3, with solid C favoured", "100 °C": "no growth of Ni2Al3, with solid AlN favoured", "125 to 150 °C": "no growth of Ni2Al3, with solid C favoured", "175 °C": "self-limited growth, off the film's composition, with solid C favoured", "200 °C": "no growth of Ni2Al3, with solid C favoured", "225 to 300 °C": "self-limited growth, off the film's composition, with solid C favoured", "325 to 350 °C": "self-limited growth, off the film's composition, with solid C favoured; a dose converts or removes nearly all of the main solid within reach, so the amounts may depend on that assumed depth", "375 °C": "self-limited growth, off the film's composition, with solid C favoured", "400 to 425 °C": "self-limited growth, off the film's composition, with solid C favoured; a dose converts or removes nearly all of the main solid within reach, so the amounts may depend on that assumed depth", "450 °C": "growth, off the film's composition, with solid C favoured; a dose converts or removes nearly all of the main solid within reach, so the amounts may depend on that assumed depth; the deposit rises steeply with a longer dose of Al(N(CH3)2)3, to several layers", "500 °C": "growth, off the film's composition, with solid C favoured; a dose converts or removes nearly all of the main solid within reach, so the amounts may depend on that assumed depth; the co-reactant by itself, from the clean face, goes on depositing its own metal", "525 °C": "self-limited growth, off the film's composition, with solid C favoured; a dose converts or removes nearly all of the main solid within reach, so the amounts may depend on that assumed depth", "550 to 600 °C": "self-limited growth, off the film's composition, with solid C favoured", "625 to 650 °C": "self-limited growth, off the film's composition"}, "°C": [100, 150, 200, 250, 300, 350, 400], "Ni in a cycle": [0.0054, 0, 0, 1.1, 2.6, 9.4, 7.0], "Al in a cycle": [0, 0, 0, 0.0063, 0.92, 9.3, 4.2], "Ni from the precursor alone, with no sink for its carbon": [0, 0, -0.0083, 0, 0, 0.0053, 0], "Ni from the precursor alone, if its residues can form solids, and its carbon graphite, with no barrier": [0, 0, -0.0083, 0, 0, 0.0054, 0], "still_changing_in_the_last_cycle": "50, 125, 175, 250 to 275 and 375 to 525 °C", "earlier_cycles_that_did_grow_where_the_last_doesn't,_if_ten_or_more": {"200 °C": 13}, "C left in broken ligands by its first dose": [0, 0.082, 0.051, 0.0098, 0.0093, 0.015, 0.16], "at_150_°C_where_the_cycles_give_no_growth": {"left_on_each_nm2": {"CH2*": 9.0, "Ni*": 7.7, "N*": 2.4, "H*": 0.58}, "most_limiting_step": "None was confirmed. Making Ni(tmeda)Cl2* → NiCl2* + tmeda* ten times faster both ways raises the growth a few cycles later from 0.00086 to 0.0055, the most of 2 tried that pile up no residue, but that gain fades. Over the last 20 of 200 more cycles the mean growth is 5.5e-05 with that haste, and 4.4e-05 without. No other step was followed so long."}}, "RPBE": {"outcomes": {"50 to 100 °C": "no growth of Ni2Al3", "125 to 350 °C": "no growth of Ni2Al3, with solid C favoured", "375 °C": "etching, with solid C favoured; a dose converts or removes nearly all of the main solid within reach, so the amounts may depend on that assumed depth", "400 °C": "self-limited growth, off the film's composition, with solid C favoured; a dose converts or removes nearly all of the main solid within reach, so the amounts may depend on that assumed depth", "425 °C": "self-limited growth, with solid C favoured; a dose converts or removes nearly all of the main solid within reach, so the amounts may depend on that assumed depth", "450 to 475 °C": "growth, with solid C favoured; a dose converts or removes nearly all of the main solid within reach, so the amounts may depend on that assumed depth; the co-reactant by itself, from the clean face, goes on depositing its own metal", "500 °C": "growth, off the film's composition, with solid C favoured; the co-reactant by itself, from the clean face, goes on depositing its own metal", "525 °C": "growth, off the film's composition; the co-reactant by itself, from the clean face, goes on depositing its own metal", "550 to 650 °C": "self-limited growth, off the film's composition"}, "°C": [100, 150, 200, 250, 300, 350, 400], "Ni in a cycle": [0.086, 0, 0, 0, 0, 0.011, 7.7], "Al in a cycle": [0, 0.0057, 0, 0, 0, -0.018, 8.0], "Ni from the precursor alone, with no sink for its carbon": [0, -0.013, 0, 0.008, 0, 0, 0], "Ni from the precursor alone, if its residues can form solids, and its carbon graphite, with no barrier": [0, -0.013, 0, 0.008, 0, 0, 0], "still_changing_in_the_last_cycle": "75, 125 to 150, 350 to 375 and 500 °C", "earlier_cycles_that_did_grow_where_the_last_doesn't,_if_ten_or_more": {"100 °C": 12, "125 °C": 55}, "where_the_layer_swings_from_cycle_to_cycle_so_that_the_last_ones'_mean_is_given": "400 to 475 °C", "C left in broken ligands by its first dose": [0, 0, 0, 0, 0, 0, 0], "at_350_°C_where_the_cycles_give_no_growth": {"left_on_each_nm2": {"Al*": 10, "CH*": 4.1, "N*": 0.81, "C*": 0.06}, "most_limiting_step": "CH2* + H* → CH3*, in the dose and purge of H2. Its barrier on the bare face is 1.48 eV. Made ten times faster both ways, it raises the growth a few cycles later from 0.011 to 0.043, the most of 27 tried that pile up no residue. Over the last 20 of 200 more cycles the mean growth is 8 with that haste, and 0.011 without."}}, "rev-vdW-DF2, if every adsorbate crowds every other": {"50 °C": "no growth of Ni2Al3, with solid AlCl3 favoured", "75 to 175 °C": "no growth of Ni2Al3", "200 to 300 °C": "no growth of Ni2Al3, with solid C favoured", "325 °C": "no growth of Ni2Al3, with solid AlN favoured", "350 to 400 °C": "no growth of Ni2Al3", "425 to 575 °C": "no growth of Ni2Al3; the co-reactant by itself, from the clean face, goes on depositing its own metal", "600 to 650 °C": "growth, off the film's composition; the co-reactant by itself, from the clean face, goes on depositing its own metal"}, "rev-vdW-DF2, if a metal atom can join or leave the film with one halogen, as at a kink": {"50 °C": "no growth of Ni2Al3, with solid C favoured", "75 °C": "no growth of Ni2Al3, with solid AlN favoured", "100 to 200 °C": "no growth of Ni2Al3, with solid C favoured", "225 to 300 °C": "self-limited growth, off the film's composition, with solid C favoured", "325 to 350 °C": "self-limited growth, off the film's composition, with solid C favoured; a dose converts or removes nearly all of the main solid within reach, so the amounts may depend on that assumed depth", "375 to 425 °C": "self-limited growth, with solid C favoured; a dose converts or removes nearly all of the main solid within reach, so the amounts may depend on that assumed depth", "450 °C": "growth, with solid C favoured; a dose converts or removes nearly all of the main solid within reach, so the amounts may depend on that assumed depth; the co-reactant by itself, from the clean face, goes on depositing its own metal", "475 °C": "the cycles deposit an excess of the co-reactant's metal, off the film's composition, with solid C favoured; a dose converts or removes nearly all of the main solid within reach, so the amounts may depend on that assumed depth; the co-reactant by itself, from the clean face, goes on depositing its own metal", "500 °C": "unlimited growth, off the film's composition, with solid C favoured; a dose converts or removes nearly all of the main solid within reach, so the amounts may depend on that assumed depth; the co-reactant by itself, from the clean face, goes on depositing its own metal", "525 °C": "unlimited growth, off the film's composition, with solid C favoured; a dose converts or removes nearly all of the main solid within reach, so the amounts may depend on that assumed depth", "550 °C": "self-limited growth, off the film's composition, with solid C favoured", "575 to 650 °C": "self-limited growth, off the film's composition"}}, "one_simulated_cycle": {"about": "Cycle 100 of rev-vdW-DF2's simulation at 325 °C, on each nm². Only the largest amounts are given.", "doses": [{"dose": "Ni(tmeda)Cl2", "gases_given_off_less_taken_up": {"Ni(tmeda)Cl2(g)": -6.6, "tmeda(g)": 6.6, "AlCl3(g)": 1.1, "CH3NCH2(g)": 0.72, "H2(g)": 0.6, "Al(N(CH3)2)2Cl(g)": 0.36, "CH3N(CH3)CH2CH2NCH2(g)": 0.025}, "left_after_its_purge": {"Ni*": 12, "CH*": 3.9, "AlCl3*": 2.0, "NiCl2*": 1.5, "N*": 0.72, "C*": 0.58}, "change_in_solids": {"Ni3Al(s)": 2.3, "Ni5Al3(s)": -1.8, "Ni(s)": 0.1, "NiAl(s)": -0.044}}, {"dose": "Al(N(CH3)2)3", "gases_given_off_less_taken_up": {"CH3NCH2(g)": 23, "H2(g)": 11, "Al(N(CH3)2)2Cl(g)": 7.4, "[Al(N(CH3)2)3]2(g)": -7.0, "Al(N(CH3)2)Cl2(g)": 0.7, "AlH(N(CH3)2)2(g)": 0.51, "Al(N(CH3)2)3(g)": -0.3}, "left_after_its_purge": {"Ni*": 6.1, "CH*": 3.9, "Al(N(CH3)2)3*": 1.3, "N*": 0.72, "C*": 0.61}, "change_in_solids": {"Ni5Al3(s)": 2.8, "Ni3Al(s)": -2.1, "Ni(s)": -0.098, "NiAl(s)": 0.065}}, {"dose": "H2", "gases_given_off_less_taken_up": {"CH3NCH2(g)": 1.7, "H2(g)": 0.54, "CH3(g)": 0.028, "CH4(g)": 0.022}, "left_after_its_purge": {"Ni*": 5.4, "CH*": 4.3, "N*": 0.72, "Al(N(CH3)2)3*": 0.71, "C*": 0.14}, "change_in_solids": {"Ni5Al3(s)": 0.23, "Ni3Al(s)": -0.14}}]}, "simulated_window_up_to_400_°C": {"rev-vdW-DF2": "none", "r²SCAN+rVV10": "none", "optB88-vdW": "none", "RPBE": "none", "agreement": "No functional has one.", "rev-vdW-DF2, if every adsorbate crowds every other": "none", "rev-vdW-DF2, if a metal atom can join or leave the film with one halogen, as at a kink": "none", "self-limited growth, without the window's other conditions": {"rev-vdW-DF2": "225 to 400 °C", "r²SCAN+rVV10": "325 to 400 °C", "optB88-vdW": "175 and 225 to 400 °C", "RPBE": "400 °C"}}}